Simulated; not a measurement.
{"formula": "CdSiP2", "space_group": "I-42d", "property": "relaxed structure and ground state", "method": {"name": "LDA", "program": "dft", "in_general": "The crystal is relaxed with density functional theory in a plane-wave PAW code, using LDA, the local density approximation, with spin. DFT starts from a learned potential's guess (PET-MAD or PET-OMat) where that lies near the starting structure, and from the starting structure too where the guess goes far. A few collinear magnetic orders are tried wherever a moment survives, and the relaxation keeps the starting symmetry unless such an order lowers it. All this is at 0 K, for perfectly ordered crystals, without zero-point energy, spin–orbit coupling, a Hubbard U or long-range dispersion forces.", "caveats": ["Its PAW files were made for PBE, and in tests two programs' LDA formation energies typically differed by 0.01 eV per atom, and by 0.02 in oxides."]}, "values": {"volume_Å3_per_atom": 20.4, "density_g_per_cm3": 4.12, "formation_energy_eV_per_atom": -0.215, "band_gap_eV": 1.2, "least_direct_gap_eV": 1.2, "magnetic_order": "none"}, "structure": {"cell": {"a": 5.587, "c": 10.457}, "sites": [["Cd", "4a", 0, 0, 0], ["Si", "4b", 0, 0, 0.5], ["P", "8d", 0.2909, 0.25, 0.125]], "relaxed_in": "LDA", "starting_structure": "a calculated one from the Open Quantum Materials Database", "before_relaxation": {"space_group": "I-42d", "cell": {"a": 5.714, "c": 10.494}, "sites": [["Cd", "4a", 0, 0, 0], ["Si", "4b", 0, 0, 0.5], ["P", "8d", 0.296, 0.25, 0.125]]}}, "notes_on_the_results": {"notes": ["Relaxed CdSiP₂: space group I-42d, 8 atoms in the primitive cell, 20.40 Å³ per atom, 4.12 g/cm³", "Neighbours: Cd has 4 P at 2.51 Å [CdP₄ tetrahedron, angles 106 to 117°]. Si has 4 P at 2.24 Å [SiP₄ tetrahedron]. P has 2 Si at 2.24 Å (117° apart) and 2 Cd at 2.51 Å. The shortest Cd–Cd distance is 3.83 Å, Cd–Si 3.83 Å and Si–Si 3.83 Å.", "Formation energy: −0.215 eV per atom, from hcp Cd (space group P6_3/mmc), Si (space group Fd-3m) and black P (space group Cmce; measured enthalpies start from red P or else from white P, which lies higher).", "Magnetism: no moments survive from a start with parallel spins.", "Band gap (LDA): 1.20 eV, direct, at Γ."]}, "run_times": {"this_calculation": ["LDA single point, 2 runs (8 atoms): 3 s (245 k-points) and 9 s (75 k-points, spin-polarised) on 4 vCPUs.", "LDA relaxation (8 atoms, 75 k-points, 5 steps): 16 s on 4 vCPUs (Intel Xeon).", "LDA single point with band energies, 2 runs (8 atoms, 75 k-points): 4 s (bands at 11 k-points) and 6 s (bands at 61 k-points) on 4 vCPUs.", "Together these used 2.5 vCPU-minutes."]}}